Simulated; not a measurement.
{"formula": "SrPTe3", "space_group": "P2_1/c", "property": "point defect", "of": {"defect": "Te vacancy", "site": ["Te", "4e", 0.1226, 0.1913, 0.9482]}, "method": {"name": "HSE06 supercell at one k-point, with the atoms held where r²SCAN+rVV10 left them after a search in PBEsol, and corrected for its size", "program": "VASP 6.6.1, with our DFT code for the band gap and the permittivities, and pydefect 0.10.1 for the correction", "known_error": "Seven anion vacancies' levels were 0.5 eV from measured ones on average."}, "notes": ["Charges from +2 to −2 were calculated, in a supercell of 60 atoms whose images lie 11.2 Å apart. There, at one mean-value k-point, away from Γ, VASP relaxed nine defect structures with PBEsol, and then, with r²SCAN+rVV10, the best at each charge that the defect held. A relaxation stops, often at its first step in the second functional, once it is predicted to gain under 4 meV more in the first or 8 meV in the second, and that gain is counted. One that runs out of steps may have up to 50 meV left. The size correction (after Kumagai and Oba) uses a static permittivity of 11.3 to 13.6 by axis. Of three sites it is on the one that is lowest at a charge of 0, by 0.09 and 0.14 eV in PBEsol. Its other charges were started only there, and on another site its levels may differ.", "The remaining notes are on the crystal's structure and ground state.", "The gap in r²SCAN+rVV10 is typically 20 to 30% too narrow, by our tests."], "caution": "Some of these results are doubtful; see the notes after them.", "structure": {"cell": {"a": 7.653, "b": 8.181, "c": 12.729, "beta": 124.59}, "sites": [["Sr", "4e", 0.2223, 0.1022, 0.2546], ["P", "4e", 0.1124, 0.6027, 0.0591], ["Te", "4e", 0.1226, 0.1913, 0.9482], ["Te", "4e", 0.2696, 0.715, 0.9503], ["Te", "4e", 0.3774, 0.0102, 0.7705]], "relaxed_in": "r²SCAN+rVV10", "starting_structure": "a calculated one from the Alexandria database"}, "values": {"host_band_gap_eV": 1.85, "stable_charges": [0], "further_charges_may_be_stable": true, "transition_levels": []}, "ground_state": {"method": "r²SCAN+rVV10", "program": "our DFT code", "energy_above_hull_meV_per_atom": 32, "magnetic_order": "none"}, "notes_on_the_results": {"notes": ["VASP then ran HSE06 on one of the defect's structures and on the perfect cell, with the atoms held. Those are the states that were stable in r²SCAN or might become so, and the hybrid hasn't tested any other charge. The valence-band top is the perfect cell's highest level, moved by r²SCAN's step from its k-point to the true top, and the gap of 1.9 eV is HSE06's by our DFT code. These values leave out spin–orbit coupling, which narrows the ground state's gap by 0.06 eV.", "The defect seems to be neutral at every Fermi level, with no level found in the gap. No positive state was found to be stable in the gap. No negative state was found to be stable in the gap.", "Counting from the valence-band top, the study from r²SCAN+rVV10's energies, in the same gap, has no level in the gap.", "At a charge of 0, its nearest P (at first 2.43 Å away) moves about 0.45 Å inwards.", "The study in r²SCAN has these doubts, which the hybrid hasn't tested. A separate search, for the crystal's doping limits, found this defect lower, with a formation energy at the valence-band top of 3.93 eV at a charge of −2 and 7.72 eV at −4, though perhaps on another site. So a stable charge or a level may be missing or wrong here."]}, "run_times": {"this_property": ["Our DFT code, r²SCAN single point (20 atoms, 18 k-points): 14 s on 4 vCPUs (Intel Xeon).", "Our DFT code, r²SCAN single point (20 atoms, 60 k-points): 16 s on 16 vCPUs (AMD EPYC).", "Our DFT code, r²SCAN single point with band energies, 4 runs (20 atoms): from 18 s (36 k-points, bands at 4 k-points) to 29 s (18 k-points, bands at 70 k-points) on 16 vCPUs, summing to 96 s.", "Our DFT code, r²SCAN single point with band energies (20 atoms, 18 k-points, bands at 8 k-points): 21 s on 4 vCPUs (Intel Xeon).", "Our DFT code, HSE06 single point with band energies (20 atoms, 24 k-points, bands at 6 k-points): 9.5 min on 32 vCPUs (Intel Xeon).", "Our DFT code, r²SCAN DFPT Γ-point phonons, permittivity and Born charges with their ground state (20 atoms, 24 k-points, further k-points of its own for the field's response): 1.8 min on 16 vCPUs (AMD EPYC).", "pydefect, finite-size charge corrections, 6 runs: 2 to 3 s each on 4 vCPUs (AMD EPYC), summing to 13 s.", "Its runs, timed or not, include those on the perfect crystal, and the semilocal search for the defect's structures."]}}